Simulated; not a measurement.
{"formula": "InSb", "space_group": "F-43m", "property": "surface energy and band edges", "of": {"face": "(3 1 1)", "terminations": ["In, with Sb at 0.49 Å beneath it as cut", "Sb, with In at 0.49 Å beneath it as cut"]}, "method": {"name": "r²SCAN+rVV10 on a slab, with HSE06 for the band edges that are marked so", "program": "dft", "known_error": "We haven't tested such a face's values against measurement."}, "notes": ["The surface stress is rough: in our test on one face of a metal, it went from 0.8 to 1.9 N/m with the mesh and the thickness.", "The cut breaks 8.5 In–Sb (2.82 Å) bonds per nm², for the two new faces together.", "The slab's two sides differ, so its energy and stress are their means, and any pair of numbers is in the order of the terminations.", "The slab is bare and stoichiometric. A learned potential (PET-OMat) chose its cut and starting positions, from which r²SCAN+rVV10 relaxed it, with its middle held. A reconstruction may have been missed.", "The remaining notes are on the crystal's structure and ground state.", "With spin–orbit coupling a gap in r²SCAN+rVV10 is usually too narrow, so it needn't be nearer the real one than the gap without."], "caution": "Some of these results are doubtful; see the notes after them.", "structure": {"cell": {"a": 6.522}, "sites": [["In", "4a", 0, 0, 0], ["Sb", "4c", 0.25, 0.25, 0.25]], "relaxed_in": "r²SCAN+rVV10", "starting_structure": "a measured one from the Crystallography Open Database", "slab": {"atoms": 44, "thickness_A": 21.6, "surface_cell": {"a": 7.99, "b": 9.22, "gamma": 73.2}}}, "values": {"mean_surface_energy_J_per_m2": 0.64, "ionisation_energy_eV": null, "electron_affinity_eV": null, "mean_tensile_surface_stress_averaged_over_directions_N_per_m": 0.4, "outer_atoms_move_out_from_slab_middle_A": [{"In": -0.75}, {"Sb": 0.2}]}, "measured": ["The measured electron affinity is 4.59 eV (quoted by Menon et al., Nanoscale Advances, 2023).", "A measured value depends on the face, and on how clean and flat the surface was."], "ground_state": {"method": "r²SCAN+rVV10", "program": "dft", "energy_above_hull_meV_per_atom": 0, "magnetic_order": "none"}, "notes_on_the_results": {"notes": ["Once relaxed, the slab seems to have an electric field inside, which tilts its levels from one face to the other. So its levels are unreliable, and aren't given as values.", "Relaxing forms new In–In bonds of 2.86 Å, and doubles the face's cell.", "It moves In atoms by up to 1.3 Å, so the values are of a face that has rearranged, and may no longer end as it was cut.", "The slab has next to no gap, because its faces have states of their own or charge passes between them. Moments or a larger reconstruction could open a gap and lower the energy.", "The values leave out spin–orbit coupling, which takes the crystal's gap from 0.11 to 0.00 eV, and can move both band edges. If it inverts the bands, the real face may have states that cross the gap.", "The remaining notes are on the crystal's structure and ground state.", "In r²SCAN+rVV10, a gap as narrow as this crystal's is often half the real one, or less."]}, "run_times": {"this_property": ["The learned potential PET-OMat, first guess at the structure, which DFT may not use (2 atoms): 9 s on 4 vCPUs (AMD EPYC).", "The learned potential PET-OMat, screening and relaxations of candidate slabs, 4 runs (at most 128 atoms): from 34 s (1 face) to 77 s (7 faces) on 16 vCPUs (AMD EPYC), summing to 3.2 min.", "r²SCAN+rVV10 relaxation in a fixed cell, 6 runs (cell with vacuum): from 1.7 min (14 atoms, 20 k-points, 3 steps) to 15 min (44 atoms, 9 k-points, 5 steps) on 16 vCPUs (Intel Xeon), summing to 35 min.", "r²SCAN+rVV10 single point, 9 runs: from 6 s (2 atoms, 525 k-points) to 70 s (20 atoms, 9 k-points, cell with vacuum) on 4 vCPUs, summing to 5.0 min.", "r²SCAN+rVV10 single point, 10 runs: from 26 s (12 atoms, 144 k-points, cell with vacuum) to 10 min (44 atoms, 42 k-points, cell with vacuum) on 16 vCPUs, summing to 29 min.", "r²SCAN+rVV10 single point with band energies, 3 runs (cell with vacuum): from 96 s (20 atoms, 35 k-points, bands at 22 k-points) to 5.7 min (44 atoms, 16 k-points, bands at 17 k-points) on 16 vCPUs, summing to 10 min.", "r²SCAN+rVV10 single point with band energies, 2 runs (2 atoms, bands at 1 k-point): 4 s (6×6×6 k-mesh) and 5 s (7×7×7 k-mesh) on 4 vCPUs (Intel Xeon).", "HSE06 single point, 4 runs: from 5 s (2 atoms, 6×6×6 k-mesh) to 31 min (32 atoms, 6 k-points, cell with vacuum) on 16 vCPUs, summing to 37 min.", "HSE06 single point with band energies, 3 runs (2 atoms, 6×6×6 k-mesh, bands at 2 k-points): 9 to 21 s each on 16 vCPUs (Intel Xeon), summing to 40 s.", "Together these used 31 vCPU-hours.", "These runs were for 4 cuts of its faces together."]}}